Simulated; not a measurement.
{"formula": "CsTl2BiF6", "space_group": "P2_1/c", "property": "electric field gradients and quadrupole couplings", "method": {"name": "r²SCAN", "program": "dft", "known_error": "In our tests on 74 crystals, 83 quadrupole couplings of various elements lay typically 10% from the measured ones, and within 25% four times in five, though small ones can be far off."}, "notes": ["The gradients are for atoms at rest. Vzz is the tensor's principal value of largest size. A coupling is the size of eQVzz/h, for the isotope's tabulated quadrupole moment Q (Stone, IAEA, INDC(NDS)-0833, 2021, and for Bi arXiv:2503.19488). A site's number counts its element's sites in the structure's order. The gradients are calculated with harder PAW data than usual, which can change the gradients at elements other than Bi by about a tenth.", "Spin–orbit coupling is left out, which can move the gradients at and beside Tl and Bi. In our tests it moved some heavy elements' by next to nothing, and Bi's in Bi₂Se₃ by over half.", "The remaining notes are on the crystal's structure and ground state.", "Without spin–orbit coupling, the gap in r²SCAN of a compound of Pb, Bi or Po can be far wider than the real one, as it is in PbTe and Bi₂Te₃.", "With spin–orbit coupling a gap in r²SCAN is usually too narrow, so it needn't be nearer the real one than the gap without."], "caution": "Some of these results are doubtful; see the notes after them.", "structure": {"cell": {"a": 6.486, "b": 7.34, "c": 11.363, "beta": 123.51}, "sites": [["Cs", "2a", 0, 0, 0], ["Tl", "4e", 0.2207, 0.0364, 0.7314], ["Bi", "2d", 0.5, 0, 0.5], ["F", "4e", 0.1699, 0.1395, 0.4826], ["F", "4e", 0.2327, 0.765, 0.3887], ["F", "4e", 0.4174, 0.1082, 0.2905]], "relaxed_in": "r²SCAN", "starting_structure": "a calculated one from the Alexandria database"}, "values": {"sites": {"Cs": {"Vzz_1e21_V_per_m2": -11.6, "asymmetry": 0.28, "isotope": "133Cs", "quadrupole_coupling_size_MHz": 0.966, "highest_NQR_line_MHz": 0.205}, "Tl": {"Vzz_1e21_V_per_m2": 1.46, "asymmetry": 0.65}, "Bi": {"Vzz_1e21_V_per_m2": 9.57, "asymmetry": 0.82, "Vzz_axis": "at 69° to its shortest bond (to F)", "isotope": "209Bi", "quadrupole_coupling_size_MHz": 97.7, "highest_NQR_line_MHz": 15.4}, "F1": {"Vzz_1e21_V_per_m2": 3.59, "asymmetry": 0.48}, "F2": {"Vzz_1e21_V_per_m2": 4.27, "asymmetry": 0.31}, "F3": {"Vzz_1e21_V_per_m2": 3.73, "asymmetry": 0.59}}}, "ground_state": {"method": "r²SCAN", "program": "dft", "energy_above_hull_meV_per_atom": 43, "magnetic_order": "none"}, "notes_on_the_results": {"notes": ["By Löwdin's projections, Bi's p orbital along the axis of Vzz holds 0.41 electrons, and the two across it 0.43 each on average. These counts move charge from anions to cations, so they compare only between sites with like neighbours, and to about 0.03 electron. In our tests an imbalance of under 0.2 electron followed the gradient poorly.", "Where the asymmetry is near 1, Vzz's sign and axis say little."]}, "run_times": {"this_property": ["r²SCAN single point with electric field gradients (20 atoms, 96 k-points, 800 eV cutoff): 40 s on 16 vCPUs (Intel Xeon).", "r²SCAN single point (20 atoms, 96 k-points): 19 s on 16 vCPUs (Intel Xeon).", "Together these used 16 vCPU-minutes."]}}